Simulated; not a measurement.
{"formula": "In2GeTe4", "space_group": "I-42m", "property": "lattice thermal conductivity", "of": {"temperature_K": 300}, "method": {"name": "harmonic phonons by finite displacements in r²SCAN+rVV10", "program": "Our DFT code for the forces and phonopy 4.13 for the interpolation, with our own scripts for the force constants and sums", "known_error": "In our tests of r²SCAN, 11 of 136 crystals with a measured structure had an imaginary mode, and in 7 crystals whose lowest mode was at 20i to 73i cm⁻¹, VASP's lay within 9 cm⁻¹ of it."}, "notes": ["The electrons are smeared by 0.15 eV, which weakens any anomaly that comes from the Fermi surface.", "In a metal an imaginary mode can depend on the functional: in our test on a compound without moments, one of about 70i cm⁻¹ in r²SCAN was a real 75 in PBEsol.", "The k-points can move a metal's low modes far: in our tests a denser mesh raised one by half in one metal, and made a large imaginary one real in another.", "Wavevectors q are in the reciprocal axes of the conventional cell.", "The values leave out spin–orbit coupling."], "caution": "The crystal's structure or ground state is in some doubt; see the notes after the results.", "structure": {"cell": {"a": 6.245, "c": 12.823}, "sites": [["In", "4d", 0, 0.5, 0.25], ["Ge", "2a", 0, 0, 0], ["Te", "8i", 0.2165, 0.2165, 0.3846]], "relaxed_in": "r²SCAN+rVV10", "starting_structure": "a calculated one from the Alexandria database"}, "values": {"conductivity_W_per_m_K": null}, "ground_state": {"method": "r²SCAN+rVV10", "program": "our DFT code", "energy_above_hull_meV_per_atom": 114, "magnetic_order": "none"}, "notes_on_the_results": {"notes": ["No conductivity was calculated, since the Boltzmann equation needs every phonon to be real.", "There are imaginary modes at 3 of the 4 wavevectors that were calculated. The lowest calculated mode is 24i cm⁻¹ at q = (1/2, 0, 1/2). It has 87% of its kinetic energy on Te, and moves the atoms mostly perpendicular to c. Te moves furthest. So the crystal, as calculated, would probably distort at 0 K, unless zero-point motion prevents it. Heat can make such a structure stable, which harmonic phonons can't show.", "The remaining notes are on the crystal's structure and ground state.", "The ground state's bands, in r²SCAN+rVV10, touch or overlap only slightly, and that functional can close a real gap."]}, "run_times": {"this_property": ["Our DFT code, r²SCAN+rVV10 single point (7 atoms, 8×8×8 k-mesh): 17 s on 4 vCPUs (AMD EPYC).", "Our DFT code, r²SCAN+rVV10 single point, 51 runs: from 13 s (7 atoms, 1,024 k-points) to 2.4 min (14 atoms, 512 k-points) on 16 vCPUs, summing to 60 min.", "phonopy, phonon spectrum and thermal properties from given force constants (7 atoms): 2 s on 4 vCPUs (AMD EPYC).", "phonopy, phonon density of states from given force constants (7 atoms): 3 s on 4 vCPUs (AMD EPYC).", "Together these used 16 vCPU-hours."]}}